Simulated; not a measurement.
{"formula": "Cu2CdSnTe4", "space_group": "I-42m", "property": "point defect", "of": {"defect": "In on Cd's site"}, "method": {"name": "r²SCAN+rVV10 supercell at one k-point, searched from several starting structures in PBEsol, corrected for its size, and set against HSE06's band edges", "program": "VASP 6.6.1, with our DFT code for the band edges and the permittivity, and pydefect 0.10.1 for the correction", "known_error": "Twenty donors' levels were 0.15 eV from measured ones on average, but the seven deeper than 0.1 eV were 0.4 off and the worst 1.4; formation energies were 0.5 eV off for Schottky and Frenkel pairs, nearly all in halides, and a like calculation of neutral oxygen vacancies was 0.8 eV off."}, "notes": ["Charges from +1 to −1 were calculated, in a supercell of 48 atoms whose images lie 11.6 Å apart. There, at one mean-value k-point, away from Γ, VASP relaxed seven defect structures with PBEsol, and then, with r²SCAN+rVV10, the best at each charge that the defect held. A relaxation stops, often at its first step in the second functional, once it is predicted to gain under 4 meV more in the first or 8 meV in the second, and that gain is counted. One that runs out of steps may have up to 50 meV left. The size correction (after Kumagai and Oba) uses a static permittivity of 12.9 to 13.7 by axis, from our DFT code's perturbation theory with r²SCAN. That functional gives this crystal a direct gap of only 0.21 eV, so the permittivity is a rough one, from a coarse k-mesh that avoids the points of high symmetry.", "Only the nearest neighbours are listed, so longer bonds may be left out.", "The remaining notes are on the crystal's structure and ground state.", "r²SCAN+rVV10 puts Cu's and Ag's filled d levels too high, so such a compound's gap is typically 0.6 to 1.1 eV too narrow, and can close.", "With spin–orbit coupling a gap in r²SCAN+rVV10 is usually too narrow, so it needn't be nearer the real one than the gap without."], "caution": "Some of these results are doubtful; see the notes after them.", "structure": {"cell": {"a": 6.218, "c": 12.299}, "sites": [["Cu", "4d", 0, 0.5, 0.25], ["Cd", "2a", 0, 0, 0], ["Sn", "2b", 0, 0, 0.5], ["Te", "8i", 0.2479, 0.2479, 0.358]], "relaxed_in": "r²SCAN+rVV10", "starting_structure": "a calculated one from the Materials Project"}, "values": {"host_band_gap_eV": 0.71, "stable_charges": [1, 0], "transition_levels": [{"charges": "+1/0", "above_valence_band_eV": 0.69, "below_conduction_band_eV": 0.02, "kind": "shallow donor"}], "formation_energy_with_fermi_level_at_valence_band_top_eV": {"+1": -0.04, "0": 0.65}, "formation_energy_with_fermi_level_in_mid_gap_eV": 0.31, "growth_for_these_energies": {"favours_the_defect": "most", "chemical_potentials_from_elements_at_0_K_eV": {"In": -1.11, "Cd": -1.03}, "in_equilibrium_with": ["the phases into which the crystal would decompose, in its place", "solid SnTe from the Materials Project", "solid Cu₅Sn₂Te₇ from the Materials Project", "solid CuInTe₂ from the Materials Project"]}}, "ground_state": {"method": "r²SCAN+rVV10", "program": "our DFT code", "energy_above_hull_meV_per_atom": 12, "magnetic_order": "none"}, "notes_on_the_results": {"notes": ["Aligned by the mean electrostatic potential, HSE06's valence-band top lies 0.39 eV below r²SCAN+rVV10's, and its conduction-band bottom 0.12 eV above r²SCAN+rVV10's, whose gap is 0.19 eV with the supercell's settings. Spin–orbit coupling is left out, and may narrow that gap by up to a few tenths of an eV. Unless it is said below, a deep level stays put while those edges move, so its depth changes by that edge's shift.", "The level (+1/0) is shallow: no deeper state of its electron was found by a search that began in PBEsol, and a hydrogen-like model with a calculated band mass of 0.21 free-electron masses binds it by roughly 0.016 eV.", "At a charge of +1, it has 4 Te at 2.82 Å, where Cd had 4 Te at 2.82 Å.", "These energies put the crystal 12 meV per atom above its competing phases of other formulas, which is within the functional's error, so it is taken as level with them, which narrows the chemical potentials' range or fixes them.", "At a charge of −1 the extra electrons spread widely from each of the search's usual starting structures that settled in PBEsol, whose conduction band lies too low. So three distorted starting structures were relaxed again at a k-point where that band lies 0.20 eV higher. None gave a settled structure with those electrons localised in the gap. A DX centre isn't ruled out.", "With the Fermi level less than 0.04 eV above the valence-band top its energy is below zero, so it would form until it had pushed the Fermi level back."]}, "run_times": {"this_property": ["Our DFT code, r²SCAN single point, 2 runs (8 atoms): 9 s (36 k-points) and 13 s (144 k-points) on 4 vCPUs (AMD EPYC).", "Our DFT code, r²SCAN single point with band energies, 4 runs (8 atoms): from 9 s (5×5×5 k-mesh, bands at 3 k-points) to 23 s (5×5×5 k-mesh, bands at 61 k-points) on 4 vCPUs (AMD EPYC), summing to 54 s.", "Our DFT code, HSE06 single point with band energies, 2 runs (8 atoms, 75 k-points): 79 s (bands at 2 k-points) and 1.8 min (bands at 3 k-points) on 16 vCPUs (AMD EPYC).", "Our DFT code, HSE06 single point (8 atoms, 75 k-points): 40 s on 16 vCPUs (AMD EPYC).", "Our DFT code, r²SCAN DFPT permittivity and Born charges with their ground state (8 atoms, 32 k-points): 8.8 min on 4 vCPUs (AMD EPYC).", "Our DFT code, r²SCAN DFPT Γ-point phonons with their ground state (8 atoms, 32 k-points): 29 min on 4 vCPUs (AMD EPYC).", "pydefect, finite-size charge corrections, 6 runs: 2 to 3 s each on 4 vCPUs (AMD EPYC), summing to 15 s.", "Its runs, timed or not, include those on the perfect crystal, and any on an element, but not those behind its hull of competing phases."]}}